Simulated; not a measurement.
{"formula": "ZnSeO4·H2O", "space_group": "C2/c", "property": "electronic permittivity and Born charges", "method": {"name": "HSE06 perturbation theory, with the ions held, on the structure from r²SCAN", "program": "dft", "known_error": "In our tests of HSE06 on 19 crystals without moments, the electronic permittivity was typically 2% from the measured one, and at worst 35% too low, but no tested crystal was molecular or hydrogen-bonded."}, "notes": ["The indices and the reflectance, at normal incidence, hold well below the gap and above the vibrations, and the polarisability is by Clausius and Mossotti's relation. A single permittivity is a mean over directions, and the single index and the reflectance follow from the mean electronic permittivity. The principal indices are listed lowest first, and the birefringence is their spread.", "Tensors have x along a and y in the plane of a and b, and a Born tensor is that of the atom at its site's listed position, with a row for each direction of the field. An element's sites are numbered in the structure's order.", "The structure's stability wasn't tested in HSE06.", "The remaining notes are on the crystal's structure and ground state.", "The gap in r²SCAN is typically 20 to 30% too narrow, by our tests."], "structure": {"cell": {"a": 6.997, "b": 8.063, "c": 7.62, "beta": 116.27}, "sites": [["Zn", "4c", 0.25, 0.25, 0], ["H", "8f", 0.081, 0.0485, 0.7025], ["Se", "4e", 0, 0.4149, 0.25], ["O", "4e", 0, 0.8788, 0.25], ["O", "8f", 0.0124, 0.3002, 0.078], ["O", "8f", 0.2158, 0.467, 0.8456]], "relaxed_in": "r²SCAN", "starting_structure": "a calculated one from the Materials Project"}, "values": {"electronic_permittivity": 2.81, "refractive_index": 1.68, "principal_refractive_indices": [1.637, 1.662, 1.727], "birefringence": 0.091, "reflectance_below_the_gap": 0.064, "electronic_polarisability_Å3_per_formula_unit": 8.65, "electronic_permittivity_tensor": [[2.93, 0, -0.11], [0, 2.76, 0], [-0.11, 0, 2.73]], "born_charges_e": [{"site": "Zn", "mean": 2.52, "tensor": [[2.47, -0.39, 0.11], [-0.41, 2.62, -0.19], [-0.48, -0.13, 2.48]]}, {"site": "H", "mean": 0.68, "tensor": [[1.19, -0.39, -0.18], [-0.27, 0.44, 0.07], [-0.09, 0.01, 0.41]]}, {"site": "Se", "mean": 3.38, "tensor": [[3.5, 0, -0.56], [0, 3.21, 0], [0.12, 0, 3.43]]}, {"site": "O1", "mean": -1.31, "tensor": [[-1.69, 0, -0.03], [0, -0.95, 0], [-0.09, 0, -1.3]]}, {"site": "O2", "mean": -1.45, "tensor": [[-1.58, 0.4, 0.58], [0.4, -1.31, -0.41], [0.49, -0.35, -1.45]]}, {"site": "O3", "mean": -1.53, "tensor": [[-1.75, 0.28, -0.16], [0.24, -1.57, 0.47], [-0.17, 0.47, -1.26]]}]}, "ground_state": {"method": "r²SCAN", "program": "dft", "energy_above_hull_meV_per_atom": 0, "magnetic_order": "none"}, "run_times": {"this_property": ["HSE06 single point (18 atoms, 16 k-points): 12 s on 16 vCPUs (AMD EPYC).", "HSE06 DFPT permittivity and Born charges with their ground state (18 atoms, 16 k-points, further k-points of its own for the field's response): 50 s on 16 vCPUs (AMD EPYC).", "Together these used 17 vCPU-minutes."]}}